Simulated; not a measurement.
{"formula": "LiCa2BiSe4", "space_group": "P2/m", "property": "orbital make-up of the electronic states", "method": {"name": "r²SCAN+rVV10, with Löwdin's projections of the states", "program": "our DFT code", "known_error": "In our tests on 61 crystals, our DFT code and VASP agreed within 0.05 eV on a centre and 1 point on a share nine times in ten, but another choice of orbitals often changes a share by 10 to 60% of itself, and typically moves a centre by 0.1 eV, or by 0.3 for an early metal's d and 0.7 for a metal's p."}, "notes": ["Our DFT code projects the states on free atoms' orbitals, made orthogonal by Löwdin's method, and our own script averages over energy, so counts and shares are approximate.", "A shell's centre is the mean energy of the middle 80% of its filled states, over all its element's atoms, and its marks are the means around their 10% and 90% points. Its count includes its share of the bonds, so a formally empty shell has one too.", "Energies are from the valence-band top, and states are counted down to −17 eV. A shell may have gaps between its marks, so its centre is a mean and needn't be a level. Weight in a distant band can pull a mark far out, and the centre too.", "The shares of the highest filled and the lowest empty state are means over any states that are degenerate with them. Those within 0.3 eV can differ, since a flatter band nearby can outweigh that state.", "The rest of the states lies in shells that aren't named, such as most elements' outer s, or in no orbital, as between the atoms. Most metals' empty p shells aren't projected on, so their neighbours' counts and shares take in part of that weight.", "The empty d shell of Ca is projected on for the shares, and not for the counts.", "The d shell of Ca is wide enough to take in part of the neighbours' states, so its weight in the filled states can be too high.", "These states are calculated without spin–orbit coupling, which would split Bi 6p and Se 4p.", "The remaining notes are on the crystal's structure and ground state.", "Without spin–orbit coupling, the gap in r²SCAN+rVV10 of a compound of Pb, Bi or Po can be far wider than the real one, as it is in PbTe and Bi₂Te₃.", "With spin–orbit coupling a gap in r²SCAN+rVV10 is usually too narrow, so it needn't be nearer the real one than the gap without."], "structure": {"cell": {"a": 7.136, "b": 4.157, "c": 7.141, "beta": 108.86}, "sites": [["Li", "1a", 0, 0, 0], ["Ca", "1f", 0, 0.5, 0.5], ["Ca", "1g", 0.5, 0, 0.5], ["Bi", "1e", 0.5, 0.5, 0], ["Se", "2m", 0.245, 0, 0.756], ["Se", "2n", 0.2469, 0.5, 0.2469]], "relaxed_in": "r²SCAN+rVV10", "starting_structure": "a calculated one from the Alexandria database"}, "values": {"filled_shells": {"Bi 6s": {"electrons_per_atom": 2.0, "centre_eV": -9.99, "lower_mark_eV": -13.2, "upper_mark_eV": -3.0}, "Bi 6p": {"electrons_per_atom": 2.2, "centre_eV": null, "lower_mark_eV": null, "upper_mark_eV": -2.3}, "Se 4p": {"electrons_per_atom": 5.1, "centre_eV": -1.6, "lower_mark_eV": -3.5, "upper_mark_eV": -0.4}}, "shares_within_0.3_eV_of_the_valence_band_top_percent": {"Se 4p": 91, "Ca 3d": 4, "Bi 6s": 2, "the rest": 2}, "shares_within_0.3_eV_of_the_conduction_band_bottom_percent": {"Bi 6p": 55, "Se 4p": 16, "Ca 3d": 6, "the rest": 24}, "shares_of_the_highest_filled_state_percent": {"Se 4p": 98, "the rest": 2}, "shares_of_the_lowest_empty_state_percent": {"Bi 6p": 56, "Se 4p": 10, "Ca 3d": 5, "the rest": 29}}, "ground_state": {"method": "r²SCAN+rVV10", "program": "our DFT code", "energy_above_hull_meV_per_atom": 49, "magnetic_order": "none"}, "notes_on_the_results": {"notes": ["Part of Bi 6p lies far down, among the s bands, which pull its lower mark down to −11.0 eV, and can pull its centre too, which comes out at −4.00 eV, so neither is given as a value."]}, "run_times": {"this_property": ["Our DFT code, r²SCAN+rVV10 single point with density of states, 2 runs (8 atoms, 96 k-points, 832-point k-mesh for the density of states): 23 to 26 s each on 16 vCPUs (Intel Xeon).", "Of these, the runs added for the analysis of the shells (methods run: r²SCAN+rVV10) used 6.1 vCPU-minutes.", "Of these, the runs added for the analysis of the band edges (methods run: r²SCAN+rVV10) used 6.9 vCPU-minutes.", "A calculation may also rest on runs that weren't added for it."]}}